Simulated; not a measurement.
{"formula": "BaWO4", "space_group": "I4_1/a", "property": "a calculation that gave no result", "of": "the paramagnet's gap, local moments and mass enhancement, from its d electrons' repulsion", "method": {"name": "DFT+DMFT, starting from the crystal as relaxed in r²SCAN", "program": "Quantum ESPRESSO 7.5", "settings": {"double_counting": "following", "kelvin": 600, "anion_u": true}, "in_general": "Dynamical mean-field theory solves open d shells' density–density repulsion by quantum Monte Carlo, without magnetic order, spin–orbit coupling or correlations between atoms. It starts from DFT, with a fixed U lowering anions' p levels. U is from linear response (±0.5 eV), and J 70% of the atom's. Gaps are mostly within 1 eV of measurement (Fe₂O₃'s is nearly doubled), γ within about threefold. Some Mott insulators stay metallic. Its bands are r²SCAN's, or PBEsol's if that loop fails, lets a d count run away or loses a high spin. In our tests its gaps on r²SCAN's and PBEsol's bands differed by up to about 0.8 eV, either way. On r²SCAN's its γ was lower in 9 of 10 metals, typically by 15%, and so further below measurement in 8. On r²SCAN's bands over a third of the high-spin oxides of Mn, Fe and Co didn't settle, and so got no values. On PBEsol's, the fluoride MnF₂'s gap is 2 to 4 eV too narrow. Quantum ESPRESSO gives the bands and U. TRIQS gives the orbitals and lattice sums, and w2dynamics the Monte Carlo, which TRIQS repeats. Our own scripts run the loop, fit the self-energy, and derive gaps, masses and γ."}, "notes": ["Its times may leave out other runs that it had begun."], "structure": {"origin_choice": 2, "cell": {"a": 5.644, "c": 12.687}, "sites": [["Ba", "4a", 0, 0.25, 0.125], ["W", "4b", 0, 0.25, 0.625], ["O", "16f", 0.125, 0.0196, 0.7036]], "relaxed_in": "r²SCAN", "starting_structure": "a calculated one from the Materials Project"}, "notes_on_the_results": {"notes": ["In PBEsol without spin, the d shell of W has under 0.25 states in the nearest 1.5 eV of the filled bands or of the empty ones. That is this method's cut-off, so it finds no open shell to correlate."]}, "run_times": {"this_calculation": ["Quantum ESPRESSO, PBEsol ground state with its orbital projections (12 atoms): 23 s on 16 vCPUs (Intel Xeon)."]}}